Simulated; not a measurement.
{"formula": "MgSb2F12", "space_group": "C2", "property": "second-order optical susceptibility", "method": {"name": "r²SCAN perturbation theory to third order, for the electrons at low frequency with the ions held, on the structure from r²SCAN+rVV10", "program": "The DFT code, with our own scripts for the figures over directions", "known_error": "In our tests on 17 crystals with gaps over 1.5 eV in r²SCAN, a main entry was typically 15% from the one measured with infrared light and at worst 3 times it, in NaNO₂, and small entries were far rougher."}, "notes": ["The response has local fields but no excitons, and keeps r²SCAN's own gap, which is about 5.4 eV on its k-mesh, though a mesh can miss the band edges.", "d is half of χ⁽²⁾, in Voigt's notation with x along a, y along b and z normal to both. Symmetry, and Kleinman's at low frequency, gives the entries that aren't listed, and all change sign in the inverted crystal.", "A powder's d is Kurtz and Perry's root mean square over orientations, which ignores phase matching. The largest d is a size, without its sign.", "Miller's ratio is the powder's d over the cube of the mean linear susceptibility.", "The values leave out spin–orbit coupling.", "The remaining notes are on the crystal's structure and ground state.", "The gap of a halide in r²SCAN+rVV10 is typically 25 to 35% too narrow, by our tests."], "caution": "The crystal's structure or ground state is in some doubt; see the notes after the results.", "structure": {"cell": {"a": 4.894, "b": 8.456, "c": 9.285, "beta": 100.61}, "sites": [["Mg", "2a", 0, 0, 0], ["Sb", "4c", 0.0932, 0.6668, 0.2653], ["F", "4c", 0.0931, 0.8254, 0.8723], ["F", "4c", 0.1255, 0.5188, 0.872], ["F", "4c", 0.1487, 0.1558, 0.8724], ["F", "4c", 0.1986, 0.6712, 0.6326], ["F", "4c", 0.202, 0.3289, 0.6339], ["F", "4c", 0.2149, 0.0009, 0.6329]], "relaxed_in": "r²SCAN+rVV10", "starting_structure": "a guess, made by putting other elements into another crystal's structure, and relaxing or resizing it with learned potentials"}, "values": {"powder_d_pm_per_V": 0.01, "largest_d_with_pump_and_harmonic_polarised_alike_pm_per_V": 0.02, "light_polarised_for_that_d": "along b", "d_pm_per_V": {"d22": 0.02, "d16": -0.01, "d23": 0.01, "d14": 0.0}, "refractive_indices_for_light_polarised": {"at θ = 9° from z and φ = 0° from x": 1.452, "along b": 1.46, "at θ = 81° from z and φ = 180° from x": 1.46}, "miller_ratio_pm_per_V": 0.009}, "ground_state": {"method": "r²SCAN+rVV10", "program": "dft", "energy_above_hull_meV_per_atom": 9, "magnetic_order": "none"}, "notes_on_the_results": {"notes": ["The remaining notes are on the crystal's structure and ground state.", "The crystal's relaxation began in space group P1 with 15 atoms in the primitive cell, and ended within 0.03 Å of the higher symmetry of space group C2.", "The crystal lies 9 meV per atom above another structure of this formula, one built by analogy with a form of MnSb₂F₁₂, in space group P-1."]}, "run_times": {"this_property": ["r²SCAN DFPT Raman tensors and χ⁽²⁾ with their ground state (15 atoms, 32 k-points, further k-points of its own for the field's response): 90 s on 16 vCPUs (Intel Xeon)."]}}